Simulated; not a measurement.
{"formula": "GdHSe", "space_group": "P-6m2", "property": "magnetocrystalline anisotropy and orbital moments", "method": {"name": "r²SCAN with spin–orbit coupling, in the projected form, by second variation, and then self-consistently", "program": "dft", "known_error": "On insulators of Gd and Eu in our tests, the results that passed our checks missed the measured anisotropy by up to 0.4 meV for each such atom. r²SCAN has no unique form for spins that can tilt. On 60 random magnets with small cells, in the DFT code but with older PAW data and coarser k-meshes, the spin–orbit part in its multicollinear form, which we trust less, differed from the projected form's by a median of 21%, and had the other sign for 6."}, "notes": ["These values belong to the calculated collinear order, which may well not be the real one, and another order would have others.", "A half-filled f shell has next to no orbital moment, so its own anisotropy is small. In our tests on gadolinium and on compounds of it and of europium, the results that passed our checks missed the measured anisotropy by up to 0.4 meV for each such atom in insulators, in r²SCAN, and by up to 1.8 in metals, in PBEsol.", "The anisotropy is for 0 K, and includes the dipolar energy. We haven't tested the orbital moments against measurements.", "The remaining notes are on the crystal's structure and ground state.", "The gap in r²SCAN is typically 20 to 30% too narrow, by our tests.", "r²SCAN can choose the wrong magnetic order, or give one to a crystal that really has none."], "caution": "The crystal's structure or ground state is in some doubt; see the notes after the results.", "values": {"anisotropy_constant_MJ_per_m3": 0.12, "anisotropy_energy_meV_per_magnetic_atom": 0.039, "easy_axis": "a", "hard_axis": "[120]", "direction_is_clear_of_the_known_error": false, "orbital_moments_μB": {"spins along a": {"Gd": 0.012}, "spins along c": {"Gd": 0.013}}}, "structure": {"cell": {"a": 3.882, "c": 3.954}, "sites": [["Gd", "1a", 0, 0, 0], ["H", "1c", "1/3", "2/3", 0], ["Se", "1f", "2/3", "1/3", 0.5]], "relaxed_in": "r²SCAN", "starting_structure": "a calculated one from the Materials Project"}, "ground_state": {"method": "r²SCAN", "program": "dft", "energy_above_hull_meV_per_atom": 0, "magnetic_order": "antiferromagnetic"}, "notes_on_the_results": {"notes": ["In the calculated order, spins are opposed in 2/3 of the Gd–Gd pairs at 3.88 Å and in none at 3.95 Å. The real crystal's pattern can be another.", "Spin–orbit coupling is added to the collinear state by second variation, and then self-consistently. In r²SCAN the spin moments within atomic spheres are Gd ±6.86 μB. Without spin–orbit coupling, and on a rough k-mesh, the gap is about 2.2 eV. With the coupling, the narrowest in the self-consistent runs is 1.92 eV.", "The easiest direction comes out as a. Spins along c cost 0.0385 meV per magnetic atom more, and along [120], the hardest, 0.3191. The barrier between the first two is K = 0.120 MJ/m³, to within about 0.009 from the k-points and their smearing. K is less than semilocal functionals can miss by for half-filled f shells, so which direction is easier isn't settled. The order has less symmetry than the crystal, and this is for the domain whose spins are reversed by the shortest step along [110] and kept by that along a.", "In meV per magnetic atom, the energy along c less that along a is made of +0.053 from spin–orbit coupling in second variation, +0.001 from making it self-consistent and −0.016 from the dipolar fields between the atoms (without a sample's shape). Half the change in each element's spin–orbit energy is Gd +0.039, H +0.000, Se +0.023. That splits what two elements cause together equally between them, and would add up to the first part if second order were exact.", "Orbital moments are means over a site's atoms, projected on orthogonalised (Löwdin) atomic orbitals, in second variation, and positive where parallel to the atom's spin.", "The dipolar part is summed over the spin density of the run without spin–orbit coupling. It leaves out each atom's field on itself, taking an atom to be all the points that lie nearest to it. With touching spheres as the atoms, it would be −0.024 meV per magnetic atom, in place of −0.016.", "In its projected form, r²SCAN sees the spin density only along the direction that is being tested, so a tilt of the spins away from that direction has no exchange field.", "The finest k-mesh has 864 points, with a smearing of 0.05 eV. The directions are compared by their free energies at that smearing. The PAW data and the cutoff, of 561 eV, are the defaults of the DFT code.", "The remaining notes are on the crystal's structure and ground state.", "Learned potentials relaxed some other structures of this formula and put them higher, and DFT didn't calculate them, so one may still be lower."]}, "run_times": {"this_property": ["r²SCAN single point (6 atoms, 108 k-points, spin-polarised): 8 s on 8 vCPUs (Intel Xeon).", "NumPy and SciPy, dipolar sum over the spin density: 2 s on 8 vCPUs (Intel Xeon).", "r²SCAN single point with force-theorem magnetic anisotropy, continued from the converged state (6 atoms, 108 k-points, 864-point k-mesh for the non-self-consistent bands, spin-polarised): 64 s on 8 vCPUs (Intel Xeon).", "r²SCAN+SOC single point, 3 runs (6 atoms, 864 k-points, non-collinear): 59 to 61 s each on 8 vCPUs (Intel Xeon), summing to 3.0 min.", "Together these used 34 vCPU-minutes."]}}